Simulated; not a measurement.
{"formula": "NaLiAlF5", "space_group": "C2/c", "property": "band gap", "method": {"name": "HSE06, without phonons or spin–orbit coupling, but for the values that name the coupling", "program": "dft"}, "values": {"band_gap_eV": 9.43, "gap_type": "direct", "valence_top_at": "Γ", "conduction_bottom_at": "Γ", "least_direct_gap_eV": 9.43, "band_gap_with_spin_orbit_eV": 9.43}, "structure": {"cell": {"a": 6.389, "b": 8.794, "c": 7.05, "beta": 113.45}, "sites": [["Na", "4e", 0, 0.3339, 0.25], ["Li", "4e", 0, 0.6872, 0.25], ["Al", "4a", 0, 0, 0], ["F", "4e", 0, 0.0604, 0.25], ["F", "8f", 0.096, 0.1888, 0.593], ["F", "8f", 0.209, 0.4451, 0.9197]], "relaxed_in": "r²SCAN", "starting_structure": "a calculated one from the Alexandria database"}, "ground_state": {"method": "r²SCAN", "program": "dft", "energy_above_hull_meV_per_atom": 10, "band_gap_eV": 8.03, "magnetic_order": "none"}, "notes_on_the_results": {"notes": ["Spin–orbit coupling doesn't change the gap in r²SCAN on this structure, and so is taken not to change HSE06's."], "on_the_method": {"known_error": "In our tests on 19 halides to which it gave over 6 eV, HSE06 was 2 eV narrower than the measured gap on average."}}, "run_times": {"this_property": ["HSE06 single point with band energies (16 atoms, 30 k-points, bands at 4 k-points): 9 s on 16 vCPUs (Intel Xeon).", "r²SCAN+SOC single point with band energies (16 atoms, 48 k-points, with a search for the band edges over many further k-points): 24 s on 16 vCPUs (Intel Xeon).", "Together these used 8.8 vCPU-minutes.", "Of these, the runs added for a study of the band edges with spin–orbit coupling (methods run: r²SCAN+SOC) used 6.4 vCPU-minutes.", "A calculation may also rest on runs that weren't added for it."]}}